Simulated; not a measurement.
{"formula": "SrY2Si3O10", "space_group": "P-1", "property": "point defect", "of": {"defect": "Li on Sr's site"}, "method": {"name": "r²SCAN supercell at one k-point, searched from several starting structures in PBEsol, corrected for its size, and set against HSE06's band edges", "program": "VASP 6.6.1, with our DFT code for the band edges and the permittivity, and pydefect 0.10.1 for the correction", "known_error": "Twenty-four acceptors' levels were 0.26 eV from measured ones on average, and mostly too deep, and localised holes were up to 0.8 eV too deep; formation energies were 0.5 eV off for Schottky and Frenkel pairs, nearly all in halides, and a like calculation of neutral oxygen vacancies was 0.8 eV off."}, "notes": ["Charges from +1 to −1 were calculated, in a supercell of 64 atoms whose images lie 9.5 Å apart. There, at one mean-value k-point, away from Γ, VASP relaxed ten defect structures with PBEsol, and then, with r²SCAN, the best at each charge that the defect held. A relaxation stops, often at its first step in the second functional, once it is predicted to gain under 4 meV more in the first or 8 meV in the second, and that gain is counted. One that runs out of steps may have up to 50 meV left. The size correction (after Kumagai and Oba) uses a static permittivity of 8.7 to 11.2 by axis.", "The remaining notes are on the crystal's structure and ground state.", "The gap in r²SCAN is typically 20 to 30% too narrow, by our tests."], "caution": "Some of these results are doubtful; see the notes after them.", "values": {"host_band_gap_eV": 6.82, "stable_charges": [0, -1], "further_charges_may_be_stable": true, "transition_levels": [{"charges": "0/-1", "above_valence_band_eV": 1.81, "below_conduction_band_eV": 5.0, "kind": "hole localised at the defect"}], "formation_energy_with_fermi_level_at_valence_band_top_eV": {"0": 1.87, "-1": 3.68}, "formation_energy_with_fermi_level_in_mid_gap_eV": 0.28, "growth_for_these_energies": {"favours_the_defect": "most", "chemical_potentials_from_elements_at_0_K_eV": {"Li": -3.11, "Sr": -6.24}, "in_equilibrium_with": ["O₂ gas at 1000 K and 1 bar", "solid Y₂Si₂O₇ from the Materials Project", "solid Li₂Si₂O₅ from the Materials Project"]}, "unpaired_electrons": {"0": 1, "-1": 0}, "capture_of_a_carrier": {"charge_before": 0, "captures": "electron", "zero_phonon_line_eV": 5.01, "relaxation_energy_eV": 1.39, "mean_phonon_energy_meV": 71, "huang_rhys_factor": 19.6, "classical_barrier_to_nonradiative_capture_eV": 2.34, "emission_peak_if_radiative_eV": 3.61, "emission_width_at_300_K_eV": 0.79}}, "structure": {"cell": {"a": 6.763, "b": 6.901, "c": 9.281, "alpha": 72.31, "beta": 86.39, "gamma": 88.05}, "sites": [["Sr", "2i", 0.0977, 0.4057, 0.3179], ["Y", "2i", 0.3406, 0.237, 0.6903], ["Y", "2i", 0.3609, 0.7458, 0.9927], ["Si", "2i", 0.1651, 0.8583, 0.3319], ["Si", "2i", 0.1726, 0.2272, 0.0412], ["Si", "2i", 0.3791, 0.755, 0.6273], ["O", "2i", 0.0303, 0.2781, 0.618], ["O", "2i", 0.0329, 0.7088, 0.0371], ["O", "2i", 0.1153, 0.0855, 0.2195], ["O", "2i", 0.2397, 0.8859, 0.4883], ["O", "2i", 0.2698, 0.5445, 0.7169], ["O", "2i", 0.3184, 0.3994, 0.0656], ["O", "2i", 0.3226, 0.1029, 0.9546], ["O", "2i", 0.3308, 0.7427, 0.2506], ["O", "2i", 0.3862, 0.8945, 0.7404], ["O", "2i", 0.4116, 0.2929, 0.4482]], "relaxed_in": "r²SCAN", "starting_structure": "a measured one from the Crystallography Open Database"}, "ground_state": {"method": "r²SCAN", "program": "our DFT code", "energy_above_hull_meV_per_atom": 0, "magnetic_order": "none"}, "notes_on_the_results": {"notes": ["Aligned by the mean electrostatic potential, HSE06's valence-band top lies 0.81 eV below r²SCAN's, and its conduction-band bottom 0.26 eV above r²SCAN's, whose gap is 5.74 eV with the supercell's settings. Unless it is said below, a deep level stays put while those edges move, so its depth changes by that edge's shift.", "At the level (0/−1) the hole is localised on a single O (one with 1 Si and 1 Y neighbours). Its energy is taken from the orbital that it empties, in the distorted cell with that orbital filled, since r²SCAN would spread it out, and moves with the valence-band top from r²SCAN to HSE06. It isn't known whether the defect can turn positive, since no starting structure put a second hole into the first one's distortion.", "At a charge of −1, it has 4 O at 1.92 to 2.80 Å, where Sr had 8 O at 2.49 to 2.85 Å (of which 4 O are now 2.97 to 3.47 Å away), and lies 1.0 Å off the site. At a charge of 0 the defect has the localised hole. 77% of its orbital is on one O, with 12% on another O nearby. The first O's bond to Si, of 1.59 Å, lengthens by 0.07 Å, and its bond to Y, of 2.12 Å, lengthens by 0.27 Å. The angle between those two bonds closes from 130° to 120°.", "At a charge of 0 the defect can capture an electron from the conduction-band bottom, which frees 5.01 eV. The atoms then move, by 2.9 amu^½ Å in mass-weighted distance, and give 1.39 eV to phonons, so the emission peaks at 3.61 eV. Of that relaxation, 0.41 eV is the correction for the cell's size, mostly for the ions' polarisation beyond it. The motion and its forces are only those within the cell. By the forces that set off that motion, the phonons' mean energy is 71 meV, and so the Huang–Rhys factor is 20. That makes the band 0.74 eV wide at half its height in the cold, and 0.79 eV at 300 K. The two states' parabolas cross 2.3 eV up, which is the classical barrier to capture without light. Any error in HSE06's gap passes into these energies. Stiff modes rule the phonons' mean energy, so the Huang–Rhys factor is a lower bound. The electron is taken from its band's edge, though by this method it first traps itself in this crystal, by 0.49 eV, which would lower the zero-phonon line by as much. In our tests in GaN, this method's emission peaks were 0.15 to 0.9 eV too low.", "By this method a hole also traps itself in the perfect crystal, by 1.02 eV, so no more than the rest of its depth binds it to the defect.", "O₂ is taken as no richer than at 1000 K and 1 bar, and all else is at 0 K. With the Fermi level less than 3.13 eV below the conduction-band bottom its energy is below zero, so it would form until it had pushed the Fermi level back.", "Only the nearest neighbours are listed, so longer bonds may be left out. HSE06 often makes so wide a gap too narrow, by a few tenths of an eV or, in the widest, by over 2 eV, so levels may lie further from one edge or both than is given, and one just inside the true gap may be missed. The edges' error also passes into the formation energies of charged states, and of those with a shallow or localised carrier."]}, "run_times": {"this_property": ["Our DFT code, r²SCAN single point (32 atoms, 24 k-points): 6 s on 16 vCPUs (AMD EPYC).", "Our DFT code, HSE06 single point with band energies (32 atoms, 18 k-points, bands at 1 k-point): 2.8 min on 16 vCPUs (AMD EPYC).", "Our DFT code, r²SCAN single point with band energies (32 atoms, 54 k-points, bands at 4 k-points): 13 s on 16 vCPUs (Intel Xeon).", "Our DFT code, r²SCAN DFPT Γ-point phonons, permittivity and Born charges with their ground state (32 atoms, 24 k-points, further k-points of its own for the field's response): 86 s on 16 vCPUs (AMD EPYC).", "pydefect, finite-size charge corrections, 25 runs: 1 to 3 s each on 4 vCPUs, summing to 61 s.", "Its runs, timed or not, include those on the perfect crystal, and any on an element, but not those behind its hull of competing phases."]}}